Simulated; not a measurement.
{"material": "TiCu on Si(110)", "family": "metallic compounds on silicon and germanium", "design": {"semiconductor": "Si", "face": "(110)", "contact": "TiCu"}, "name": "TiCu on Si(110)", "semiconductor": "Si", "semiconductor_face": "(110)", "contact": "TiCu", "contact_structure": "relaxed from COD 1524654", "contact_space_group": "P4/nmm", "spin": "none, so any magnetic order is left out", "terminating_element": null, "segregated_element": null, "method": "Periodic cells of alternating semiconductor and contact, each with two interfaces and its own orientation of the contact, which takes the strain. The learned potential PET-MAD chose each cell's endings and arrangement. Our DFT code then relaxed all but the semiconductor's middle in r²SCAN (PAW, 480 eV). A barrier joins r²SCAN's Fermi level to the bulk's HSE06 band edges through the electrostatic potential in that middle, with spin–orbit coupling in the valence edge. It and the interface energy are means of the cell's two interfaces. The interface energy is against the bulk semiconductor and the strained contact, whose strain energy is the learned potential's, at the chemical potentials given, which are in the middle of any range that is left free, and against the pure element for any added atoms. That with no reservoir has each cell at the potentials that favour it least, of those that the two crystals allow. A relaxation has settled once its forces are under 0.12 eV/Å and the next step promises under 0.03 eV, or once they are under 0.35 eV/Å and two steps have gained under 0.03 eV.", "check_against_measurements": {"summary": "This method failed its comparison with measurements on such contacts. Against published barriers of 12 compound contacts on Si and Ge, half of them sputtered nitrides and most with one reading, it was 0.30 eV off (root mean square). The difference between two contacts was 0.36 eV off, which is worse than the 0.26 eV of predicting none, and had the right sign in only 7 of 18 pairs that differ by 0.2 eV or more. Three of the nitrides, including the worst miss, had an amorphous layer at the interface, which the calculation lacks, but it fails without them too. SiGe and interface energies are unchecked. So these values are this method's, and aren't known to be a real contact's.", "properties": {}}, "notes": ["every interface is clean and at 0 K; the search lets the outer 3 to 4 Å of each crystal mix, which for a reactive metal can take up most or all of the contact, as that may be only 11 Å thick", "the search is short and can miss the lowest arrangement, and the barriers have no image lowering or band bending", "the k-mesh is shifted to leave out the zone's centre, so states at a band's very edge aren't sampled; a negative barrier means that the Fermi level lies in the band, and its size is rough", "VASP supplied the band edges' small steps from the k-mesh to the true extrema, and the spin–orbit shift"], "caution": "Some of these results are doubtful; see the notes after them.", "electron_barrier_eV": 0.37, "hole_barrier_eV": 0.75, "hse06_band_gap_eV": 1.12, "interface_energy_J_per_m2": -0.17, "interface_energy_with_no_reservoir_J_per_m2": 0.03, "values_are": "means over the cells", "cells_without_a_result": 0, "barrier_standard_error_eV": 0.07, "barrier_standard_error_is": "from the 0.14 eV by which such a contact's cells usually scatter", "chemical_potentials_against_the_elements_eV": {"Si": 0.0, "Ti": -0.15, "Cu": -0.15}, "cells": [{"contact_face": "(001)", "contact_strains_percent": [3.3, -4.2], "area_angstrom2": 104.6, "formula": "Cu44Si136Ti66", "electron_barrier_eV": 0.37, "hole_barrier_eV": 0.75, "interface_energy_J_per_m2": -0.42, "depth_of_the_deepest_atom_whose_bonding_differs_from_the_bulks_angstrom": 3.8, "k_mesh": [4, 2, 1], "largest_force_eV_per_angstrom": 0.081, "relaxation_settled": true, "thickest_mixed_layer_angstrom": 3.2, "contact_atoms": 110, "contact_atoms_over_3.6_angstrom_from_the_semiconductors": 60, "structure_from_the_learned_potential": {"lattice_angstrom": [[-7.693, 5.44, 0.0], [-3.846, -10.879, 0.0], [-0.404, -3.687, 40.038]], "species": ["Cu", "Cu", "Cu", "Cu", "Cu", "Cu", "Cu", "Cu", "Cu", "Cu", "Cu", "Ti", "Ti", "Ti", "Ti", "Ti", "Ti", "Ti", "Ti", "Ti", "Ti", "Ti", "Si", "Si", "Si", "Si", "Si", "Ti", "Ti", "Ti", "Ti", "Ti", "Si", "Ti", "Si", "Ti", "Ti", "Si", "Ti", "Si", "Si", "Ti", "Si", "Si", "Si", "Si", "Si", "Si", "Si", "Si", "Si", "Si", "Si", "Si", "Si", "Si", "Si", "Si", "Si", "Si", "Si", "Si", "Si", "Si", "Si", "Si", "Si", "Si", "Si", "Si", "Si", "Si", "Si", "Si", "Si", "Si", "Si", "Si", "Si", "Si", "Si", "Si", "Si", "Si", "Si", "Si", "Si", "Si", "Si", "Si", "Si", "Si", "Si", "Si", "Si", "Si", "Si", "Si", "Si", "Si", "Si", "Si", "Si", "Si", "Si", "Si", "Si", "Si", "Si", "Si", "Si", "Si", "Si", "Si", "Si", "Si", "Si", "Si", "Si", "Si", "Si", "Si", "Si", "Si", "Si", "Si", "Si", "Si", "Si", "Si", "Si", "Si", "Si", "Si", "Si", "Si", "Si", "Si", "Si", "Si", "Si", "Si", "Si", "Si", "Si", "Si", "Si", "Si", "Si", "Si", "Si", "Si", "Si", "Ti", "Si", "Ti", "Si", "Si", "Si", "Si", "Si", "Si", "Si", "Ti", "Si", "Si", "Ti", "Si", "Ti", "Ti", "Ti", "Ti", "Si", "Ti", "Ti", "Si", "Ti", "Si", "Ti", "Si", "Ti", "Ti", "Ti", "Ti", "Ti", "Ti", "Ti", "Ti", "Ti", "Ti", "Ti", "Cu", "Cu", "Cu", "Cu", "Cu", "Cu", "Cu", "Cu", "Cu", "Cu", "Cu", "Cu", "Cu", "Cu", "Cu", "Cu", "Cu", "Cu", "Cu", "Cu", "Cu", "Cu", "Ti", "Ti", "Ti", "Ti", "Ti", "Ti", "Ti", "Ti", "Ti", "Ti", "Ti", "Ti", "Ti", "Ti", "Ti", "Ti", "Ti", "Ti", "Ti", "Ti", "Ti", "Ti", "Cu", "Cu", "Cu", "Cu", "Cu", "Cu", "Cu", "Cu", "Cu", "Cu", "Cu"], "cartesian_positions_angstrom": [[-2.832, -2.92, -15.906], [-4.838, -0.304, -15.805], [-7.924, -6.926, -15.786], [-5.456, -4.837, -15.804], [-6.821, 1.869, -15.925], [-2.538, 1.58, -15.656], [-8.957, 0.444, -15.843], [-0.622, -0.629, -15.784], [-7.267, -2.543, -15.716], [-9.745, -4.106, -15.595], [-3.674, -7.281, -15.496], [-4.846, -2.58, -14.667], [-6.234, 4.241, -14.598], [-4.955, 1.793, -14.442], [-3.274, -4.943, -14.335], [-7.462, -4.711, -14.302], [-7.083, -0.193, -14.286], [-2.656, -0.672, -14.315], [-5.961, -7.053, -14.229], [-8.605, 2.44, -14.032], [-4.321, -9.433, -13.876], [-9.25, -2.124, -13.715], [-6.745, -2.572, -13.223], [-9.638, -4.628, -13.097], [-3.822, -6.872, -12.84], [-3.07, 1.513, -13.003], [-3.207, -2.756, -12.714], [-8.101, -6.816, -12.452], [-4.832, -0.683, -12.482], [-6.67, 1.702, -12.178], [-7.395, 4.494, -12.289], [-5.14, -4.461, -12.277], [-7.647, -0.857, -11.874], [-2.152, -5.082, -11.812], [-5.737, -7.849, -11.614], [-2.078, -0.334, -11.523], [-7.95, -3.87, -11.384], [-1.237, -2.705, -11.316], [-3.346, -8.922, -11.308], [-6.043, -2.259, -10.798], [-5.875, 3.496, -10.568], [-3.672, -2.577, -10.088], [-3.864, -5.482, -9.862], [-7.571, 5.236, -9.79], [-7.978, -5.892, -9.796], [-3.874, 0.069, -9.791], [-5.682, -9.371, -9.705], [-5.941, -4.263, -9.622], [-5.792, 1.384, -9.54], [-7.692, -0.015, -9.619], [-9.566, -4.137, -9.421], [-1.859, -4.144, -9.363], [-3.837, -6.748, -7.787], [-3.872, -1.292, -7.748], [-5.74, -2.783, -7.75], [-7.67, 4.117, -7.7], [-5.733, -8.152, -7.707], [-7.683, -6.852, -7.684], [-7.665, -1.415, -7.717], [-5.786, 2.709, -7.598], [-1.93, -2.624, -7.608], [-9.619, -2.698, -7.631], [-5.746, -4.081, -5.77], [-5.786, 1.333, -5.724], [-1.935, -4.093, -5.757], [-5.75, -9.514, -5.784], [-9.608, -4.073, -5.74], [-3.845, 0.016, -5.774], [-7.679, -5.433, -5.79], [0.01, 0.013, -5.766], [-3.85, -5.451, -5.801], [-7.694, -0.022, -5.794], [-3.846, -1.36, -3.846], [-7.693, -6.8, -3.846], [-7.693, 4.08, -3.846], [-3.846, -6.8, -3.846], [-7.693, -1.36, -3.846], [-5.77, -8.159, -3.846], [-5.77, -2.72, -3.846], [-9.616, -2.72, -3.846], [-1.923, -2.72, -3.846], [-5.77, 2.72, -3.846], [-5.77, -9.519, -1.923], [-5.77, -4.08, -1.923], [-9.616, -4.08, -1.923], [-1.923, -4.08, -1.923], [-5.77, 1.36, -1.923], [-3.846, -5.44, -1.923], [-3.846, 0.0, -1.923], [-7.693, 0.0, -1.923], [0.0, 0.0, -1.923], [-7.693, -5.44, -1.923], [-3.846, -6.8, 0.0], [-3.846, -1.36, 0.0], [-7.693, -1.36, 0.0], [-7.693, 4.08, 0.0], [-7.693, -6.8, 0.0], [-1.923, -2.72, 0.0], [-5.77, -8.159, 0.0], [-5.77, 2.72, 0.0], [-9.616, -2.72, 0.0], [-5.77, -2.72, 0.0], [-1.923, -4.08, 1.923], [-5.77, -9.519, 1.923], [-5.77, 1.36, 1.923], [-9.616, -4.08, 1.923], [-5.77, -4.08, 1.923], [0.0, 0.0, 1.923], [-3.846, -5.44, 1.923], [-7.693, -5.44, 1.923], [-7.693, 0.0, 1.923], [-3.846, 0.0, 1.923], [-7.693, 4.08, 3.846], [-3.846, -6.8, 3.846], [-7.693, -6.8, 3.846], [-7.693, -1.36, 3.846], [-3.846, -1.36, 3.846], [-9.616, -2.72, 3.846], [-1.923, -2.72, 3.846], [-5.77, -2.72, 3.846], [-5.77, 2.72, 3.846], [-5.77, -8.159, 3.846], [-9.638, -4.104, 5.758], [-1.918, -4.087, 5.768], [-5.787, -4.087, 5.76], [-5.763, 1.376, 5.783], [-5.758, -9.502, 5.806], [-7.681, 0.018, 5.752], [-0.019, -0.021, 5.795], [-3.834, 0.014, 5.751], [-7.702, -5.458, 5.782], [-3.861, -5.421, 5.751], [-9.642, -2.643, 7.593], [-3.841, -1.411, 7.61], [-7.694, -1.386, 7.621], [-7.707, -6.842, 7.71], [-5.779, -2.732, 7.676], [-3.862, -6.738, 7.693], [-5.815, 2.714, 7.742], [-1.927, -2.778, 7.727], [-7.722, 4.084, 7.758], [-5.737, -8.15, 7.776], [-3.881, -0.016, 9.463], [-7.655, -5.375, 9.527], [-9.522, -3.914, 9.522], [-5.87, 1.218, 9.562], [-3.9, -5.352, 9.618], [-7.734, -0.173, 9.62], [-11.328, -5.45, 9.706], [-5.779, -3.944, 9.694], [-1.959, 1.352, 9.72], [-1.845, -3.999, 9.786], [-1.356, -2.122, 11.219], [-9.765, -0.973, 11.258], [-3.624, -1.257, 11.402], [-7.54, -3.601, 11.57], [-4.561, -6.444, 11.658], [-6.412, 4.195, 11.65], [-6.18, -8.241, 11.715], [-7.962, -6.142, 11.725], [-6.327, 1.858, 11.754], [-10.062, -3.514, 11.806], [-7.139, -1.045, 11.846], [-0.772, 0.252, 12.052], [-5.291, -4.225, 12.53], [-4.378, 0.51, 12.756], [-2.95, -3.343, 12.773], [-8.671, 0.64, 12.835], [-5.211, -1.849, 13.493], [-7.942, 3.082, 13.532], [-4.556, 2.868, 13.52], [-3.909, -8.246, 13.566], [-3.242, -5.695, 13.638], [-9.517, -5.231, 13.666], [-6.158, -6.273, 13.684], [-2.467, -0.948, 13.684], [-8.803, -1.851, 13.716], [-2.323, 1.469, 13.816], [-6.536, 0.557, 14.027], [-7.26, -3.844, 14.322], [-4.854, -4.191, 15.265], [-0.541, 0.094, 15.263], [-4.23, 0.371, 15.411], [-8.886, 0.846, 15.422], [-6.265, 2.922, 15.692], [-2.754, -2.278, 15.692], [-6.903, -1.651, 15.763], [-7.837, -6.016, 15.762], [-9.481, -3.506, 15.774], [-3.499, -6.718, 15.851], [-5.997, -8.191, 15.888], [-6.549, 0.634, 16.941], [-8.341, 3.328, 16.947], [-9.992, -5.675, 17.054], [-4.799, -1.834, 17.009], [-7.21, -3.892, 17.096], [-5.588, -5.973, 17.144], [-9.005, -1.146, 17.132], [-2.35, 0.258, 17.142], [-4.273, 2.402, 17.152], [-3.934, -8.993, 17.172], [-3.119, -4.508, 17.168], [-4.523, 0.262, 18.323], [-6.904, -1.614, 18.372], [-5.148, -3.873, 18.368], [-7.779, -6.205, 18.334], [-6.334, 2.937, 18.35], [-8.618, 1.146, 18.238], [-9.405, -3.428, 18.353], [-0.379, -0.194, 18.471], [-2.727, -2.084, 18.344], [-3.523, -6.715, 18.414], [-5.957, -8.353, 18.446], [-4.244, 2.56, 19.856], [-6.606, 0.678, 19.791], [-4.828, -1.81, 19.831], [-7.332, -3.863, 19.767], [-9.777, -5.756, 19.833], [-8.367, 3.16, 19.872], [-9.04, -1.226, 19.767], [-3.835, -8.809, 19.848], [-2.434, 0.163, 19.863], [-3.089, -4.286, 19.807], [-5.61, -6.235, 19.808], [-4.507, 0.368, 21.569], [-6.975, -1.611, 21.464], [-5.231, -4.038, 21.509], [-7.739, -6.102, 21.565], [-6.308, 2.894, 21.669], [-8.699, 1.014, 21.53], [-9.376, -3.479, 21.53], [-0.287, -0.086, 21.623], [-2.781, -2.071, 21.627], [-3.476, -6.537, 21.478], [-5.953, -8.501, 21.564], [-4.23, 2.488, 23.075], [-6.626, 0.543, 22.941], [-4.969, -1.823, 22.965], [-7.34, -4.041, 22.999], [-9.722, -5.546, 23.191], [-8.431, 3.293, 23.177], [-9.006, -1.019, 22.855], [-3.809, -8.819, 22.986], [-2.328, 0.126, 23.096], [-3.156, -4.357, 22.994], [-5.557, -6.228, 22.886]]}, "structure_relaxed_in_r2scan": {"lattice_angstrom": [[-7.693, 5.44, 0.0], [-3.846, -10.879, 0.0], [-0.577, -3.527, 39.991]], "species": ["Cu", "Cu", "Cu", "Cu", "Cu", "Cu", "Cu", "Cu", "Cu", "Cu", "Cu", "Ti", "Ti", "Ti", "Ti", "Ti", "Ti", "Ti", "Ti", "Ti", "Ti", "Ti", "Si", "Si", "Si", "Si", "Si", "Ti", "Ti", "Ti", "Ti", "Ti", "Si", "Ti", "Si", "Ti", "Ti", "Si", "Ti", "Si", "Si", "Ti", "Si", "Si", "Si", "Si", "Si", "Si", "Si", "Si", "Si", "Si", "Si", "Si", "Si", "Si", "Si", "Si", "Si", "Si", "Si", "Si", "Si", "Si", "Si", "Si", "Si", "Si", "Si", "Si", "Si", "Si", "Si", "Si", "Si", "Si", "Si", "Si", "Si", "Si", "Si", "Si", "Si", "Si", "Si", "Si", "Si", "Si", "Si", "Si", "Si", "Si", "Si", "Si", "Si", "Si", "Si", "Si", "Si", "Si", "Si", "Si", "Si", "Si", "Si", "Si", "Si", "Si", "Si", "Si", "Si", "Si", "Si", "Si", "Si", "Si", "Si", "Si", "Si", "Si", "Si", "Si", "Si", "Si", "Si", "Si", "Si", "Si", "Si", "Si", "Si", "Si", "Si", "Si", "Si", "Si", "Si", "Si", "Si", "Si", "Si", "Si", "Si", "Si", "Si", "Si", "Si", "Si", "Si", "Si", "Si", "Si", "Si", "Ti", "Si", "Ti", "Si", "Si", "Si", "Si", "Si", "Si", "Si", "Ti", "Si", "Si", "Ti", "Si", "Ti", "Ti", "Ti", "Ti", "Si", "Ti", "Ti", "Si", "Ti", "Si", "Ti", "Si", "Ti", "Ti", "Ti", "Ti", "Ti", "Ti", "Ti", "Ti", "Ti", "Ti", "Ti", "Cu", "Cu", "Cu", "Cu", "Cu", "Cu", "Cu", "Cu", "Cu", "Cu", "Cu", "Cu", "Cu", "Cu", "Cu", "Cu", "Cu", "Cu", "Cu", "Cu", "Cu", "Cu", "Ti", "Ti", "Ti", "Ti", "Ti", "Ti", "Ti", "Ti", "Ti", "Ti", "Ti", "Ti", "Ti", "Ti", "Ti", "Ti", "Ti", "Ti", "Ti", "Ti", "Ti", "Ti", "Cu", "Cu", "Cu", "Cu", "Cu", "Cu", "Cu", "Cu", "Cu", "Cu", "Cu"], "cartesian_positions_angstrom": [[-2.718, -2.981, -15.846], [-4.682, -0.411, -15.714], [-7.65, -6.984, -15.619], [-5.31, -5.071, -15.709], [-6.492, 1.837, -15.682], [-2.276, 1.519, -15.65], [-8.861, 0.098, -15.712], [-0.45, -1.06, -15.658], [-7.164, -2.556, -15.674], [-9.497, -4.216, -15.59], [-3.537, -7.397, -15.591], [-4.768, -2.723, -14.602], [-5.978, 4.047, -14.416], [-4.42, 1.659, -14.222], [-3.201, -5.064, -14.215], [-7.328, -4.786, -14.239], [-6.869, -0.252, -14.249], [-2.549, -0.784, -14.233], [-5.606, -7.153, -13.948], [-8.556, 2.226, -14.028], [-4.02, -9.652, -14.264], [-9.233, -2.13, -13.743], [-6.733, -2.617, -13.219], [-9.561, -4.68, -13.021], [-3.604, -6.76, -12.406], [-2.329, 1.563, -12.809], [-3.114, -2.85, -12.637], [-7.976, -6.774, -12.348], [-4.764, -0.842, -12.476], [-6.52, 1.747, -12.313], [-7.526, 4.457, -12.473], [-5.163, -4.452, -12.19], [-7.602, -0.883, -11.9], [-2.016, -5.03, -11.62], [-5.694, -7.138, -11.206], [-2.136, -0.491, -11.419], [-8.009, -3.73, -11.304], [-1.112, -2.765, -11.231], [-3.787, -9.101, -11.526], [-6.016, -2.255, -10.785], [-5.942, 3.528, -10.635], [-3.622, -2.697, -10.042], [-4.042, -5.558, -9.942], [-7.612, 5.152, -9.858], [-8.073, -5.8, -9.819], [-3.967, 0.058, -9.805], [-5.847, -9.219, -9.885], [-6.054, -4.198, -9.542], [-5.868, 1.396, -9.551], [-7.692, -0.071, -9.59], [-9.793, -4.076, -9.543], [-1.849, -4.223, -9.24], [-3.921, -6.757, -7.824], [-3.935, -1.265, -7.742], [-5.784, -2.766, -7.677], [-7.736, 4.14, -7.716], [-5.821, -8.169, -7.758], [-7.746, -6.804, -7.706], [-7.736, -1.445, -7.69], [-5.838, 2.73, -7.614], [-1.984, -2.611, -7.591], [-9.712, -2.724, -7.67], [-5.777, -4.093, -5.746], [-5.817, 1.341, -5.741], [-1.972, -4.09, -5.755], [-5.788, -9.495, -5.8], [-9.651, -4.067, -5.751], [-3.868, 0.027, -5.767], [-7.721, -5.426, -5.788], [-0.031, 0.02, -5.769], [-3.882, -5.464, -5.818], [-7.732, -0.022, -5.792], [-3.846, -1.36, -3.846], [-7.693, -6.8, -3.846], [-7.693, 4.08, -3.846], [-3.846, -6.8, -3.846], [-7.693, -1.36, -3.846], [-5.77, -8.159, -3.846], [-5.77, -2.72, -3.846], [-9.616, -2.72, -3.846], [-1.923, -2.72, -3.846], [-5.77, 2.72, -3.846], [-5.77, -9.519, -1.923], [-5.77, -4.08, -1.923], [-9.616, -4.08, -1.923], [-1.923, -4.08, -1.923], [-5.77, 1.36, -1.923], [-3.846, -5.44, -1.923], [-3.846, 0.0, -1.923], [-7.693, 0.0, -1.923], [0.0, 0.0, -1.923], [-7.693, -5.44, -1.923], [-3.846, -6.8, 0.0], [-3.846, -1.36, 0.0], [-7.693, -1.36, 0.0], [-7.693, 4.08, 0.0], [-7.693, -6.8, 0.0], [-1.923, -2.72, 0.0], [-5.77, -8.159, 0.0], [-5.77, 2.72, 0.0], [-9.616, -2.72, 0.0], [-5.77, -2.72, 0.0], [-1.923, -4.08, 1.923], [-5.77, -9.519, 1.923], [-5.77, 1.36, 1.923], [-9.616, -4.08, 1.923], [-5.77, -4.08, 1.923], [0.0, 0.0, 1.923], [-3.846, -5.44, 1.923], [-7.693, -5.44, 1.923], [-7.693, 0.0, 1.923], [-3.846, 0.0, 1.923], [-7.693, 4.08, 3.846], [-3.846, -6.8, 3.846], [-7.693, -6.8, 3.846], [-7.693, -1.36, 3.846], [-3.846, -1.36, 3.846], [-9.616, -2.72, 3.846], [-1.923, -2.72, 3.846], [-5.77, -2.72, 3.846], [-5.77, 2.72, 3.846], [-5.77, -8.159, 3.846], [-9.641, -4.11, 5.76], [-1.931, -4.092, 5.764], [-5.791, -4.092, 5.754], [-5.764, 1.364, 5.787], [-5.764, -9.508, 5.805], [-7.69, 0.014, 5.755], [-0.024, -0.027, 5.795], [-3.834, 0.004, 5.752], [-7.706, -5.467, 5.79], [-3.864, -5.432, 5.752], [-9.657, -2.678, 7.618], [-3.85, -1.414, 7.614], [-7.714, -1.405, 7.622], [-7.704, -6.858, 7.719], [-5.788, -2.736, 7.661], [-3.866, -6.751, 7.693], [-5.818, 2.703, 7.744], [-1.955, -2.818, 7.738], [-7.745, 4.042, 7.733], [-5.735, -8.171, 7.781], [-3.895, -0.006, 9.462], [-7.611, -5.38, 9.529], [-9.553, -4.016, 9.512], [-5.885, 1.237, 9.594], [-3.933, -5.363, 9.613], [-7.722, -0.186, 9.614], [-11.332, -5.599, 9.72], [-5.769, -3.925, 9.672], [-1.995, 1.362, 9.743], [-1.843, -4.019, 9.824], [-1.26, -2.139, 11.183], [-9.767, -0.887, 11.268], [-3.486, -1.128, 11.441], [-7.491, -3.6, 11.604], [-4.579, -6.446, 11.661], [-6.423, 4.2, 11.686], [-6.297, -8.16, 11.665], [-7.961, -6.132, 11.756], [-6.356, 1.866, 11.807], [-10.03, -3.444, 11.765], [-7.124, -1.039, 11.831], [-0.803, 0.284, 12.026], [-5.216, -4.196, 12.527], [-4.4, 0.568, 12.741], [-2.908, -3.252, 12.818], [-8.631, 0.723, 12.798], [-5.22, -1.812, 13.478], [-7.983, 3.142, 13.581], [-4.595, 2.901, 13.55], [-3.856, -8.202, 13.552], [-3.2, -5.651, 13.611], [-9.512, -5.175, 13.632], [-6.131, -6.233, 13.714], [-2.44, -0.834, 13.731], [-8.769, -1.777, 13.718], [-2.305, 1.594, 13.781], [-6.542, 0.571, 14.082], [-7.211, -3.802, 14.356], [-4.773, -4.13, 15.243], [-0.496, 0.144, 15.3], [-4.199, 0.49, 15.382], [-8.912, 0.846, 15.389], [-6.283, 2.961, 15.679], [-2.736, -2.245, 15.674], [-6.856, -1.628, 15.766], [-7.827, -5.979, 15.742], [-9.479, -3.506, 15.766], [-3.442, -6.701, 15.835], [-5.961, -8.144, 15.921], [-6.532, 0.655, 16.924], [-8.349, 3.254, 16.974], [-9.968, -5.685, 17.07], [-4.742, -1.652, 17.02], [-7.211, -3.849, 17.092], [-5.545, -5.899, 17.12], [-8.965, -1.192, 17.122], [-2.378, 0.254, 17.148], [-4.273, 2.524, 17.128], [-3.909, -8.96, 17.199], [-3.102, -4.493, 17.182], [-4.526, 0.412, 18.35], [-6.864, -1.561, 18.389], [-5.124, -3.767, 18.305], [-7.727, -6.105, 18.344], [-6.334, 2.904, 18.372], [-8.606, 1.062, 18.256], [-9.382, -3.453, 18.372], [-0.389, -0.204, 18.428], [-2.721, -2.092, 18.366], [-3.486, -6.668, 18.415], [-5.968, -8.389, 18.473], [-4.23, 2.62, 19.859], [-6.597, 0.692, 19.848], [-4.808, -1.754, 19.852], [-7.278, -3.8, 19.778], [-9.784, -5.752, 19.821], [-8.372, 3.127, 19.882], [-9.011, -1.24, 19.785], [-3.835, -8.786, 19.849], [-2.43, 0.17, 19.872], [-3.085, -4.274, 19.834], [-5.571, -6.196, 19.812], [-4.486, 0.428, 21.608], [-6.945, -1.571, 21.524], [-5.209, -3.999, 21.548], [-7.715, -6.018, 21.551], [-6.271, 2.927, 21.632], [-8.698, 0.923, 21.594], [-9.391, -3.504, 21.512], [-0.309, -0.084, 21.6], [-2.767, -2.056, 21.613], [-3.441, -6.502, 21.507], [-5.937, -8.478, 21.548], [-4.175, 2.612, 23.06], [-6.578, 0.67, 23.022], [-4.92, -1.754, 23.045], [-7.347, -3.879, 23.0], [-9.756, -5.614, 23.09], [-8.376, 3.12, 23.097], [-8.985, -1.281, 22.95], [-3.823, -8.724, 22.989], [-2.353, 0.138, 23.08], [-3.131, -4.259, 23.048], [-5.578, -6.248, 22.899]]}}, {"contact_face": "(001)", "contact_strains_percent": [1.3, -4.5], "area_angstrom2": 83.7, "formula": "Cu43Si102Ti55", "electron_barrier_eV": 0.45, "hole_barrier_eV": 0.66, "interface_energy_J_per_m2": -0.26, "rough_electron_barriers_at_the_semiconductors_upper_and_lower_faces_from_the_field_in_its_middle_eV": [0.24, 0.67], "depth_of_the_deepest_atom_whose_bonding_differs_from_the_bulks_angstrom": 3.9, "k_mesh": [4, 2, 1], "largest_force_eV_per_angstrom": 0.083, "relaxation_settled": true, "thickest_mixed_layer_angstrom": 4.9, "contact_atoms": 98, "contact_atoms_over_3.6_angstrom_from_the_semiconductors": 48, "structure_from_the_learned_potential": {"lattice_angstrom": [[3.846, 5.44, 0.0], [-11.539, 5.44, 0.0], [2.043, -0.407, 39.71]], "species": ["Ti", "Ti", "Ti", "Ti", "Ti", "Ti", "Ti", "Ti", "Ti", "Si", "Si", "Si", "Ti", "Ti", "Ti", "Ti", "Cu", "Ti", "Si", "Si", "Si", "Cu", "Ti", "Ti", "Si", "Si", "Ti", "Si", "Cu", "Cu", "Ti", "Si", "Cu", "Ti", "Cu", "Si", "Si", "Si", "Si", "Si", "Si", "Cu", "Si", "Si", "Si", "Si", "Si", "Si", "Si", "Si", "Si", "Si", "Si", "Si", "Si", "Si", "Si", "Si", "Si", "Si", "Si", "Si", "Si", "Si", "Si", "Si", "Si", "Si", "Si", "Si", "Si", "Si", "Si", "Si", "Si", "Si", "Si", "Si", "Si", "Si", "Si", "Si", "Si", "Si", "Si", "Si", "Si", "Si", "Si", "Si", "Si", "Si", "Si", "Si", "Si", "Si", "Si", "Si", "Si", "Si", "Si", "Si", "Si", "Si", "Si", "Si", "Si", "Si", "Si", "Si", "Si", "Si", "Si", "Si", "Si", "Si", "Si", "Si", "Si", "Ti", "Si", "Si", "Si", "Ti", "Si", "Si", "Ti", "Si", "Ti", "Ti", "Ti", "Ti", "Ti", "Ti", "Si", "Si", "Si", "Ti", "Ti", "Ti", "Ti", "Ti", "Ti", "Ti", "Ti", "Ti", "Cu", "Cu", "Cu", "Cu", "Cu", "Cu", "Cu", "Cu", "Cu", "Cu", "Cu", "Cu", "Cu", "Cu", "Cu", "Cu", "Cu", "Cu", "Ti", "Ti", "Ti", "Ti", "Ti", "Ti", "Ti", "Ti", "Ti", "Ti", "Ti", "Ti", "Ti", "Ti", "Ti", "Ti", "Ti", "Ti", "Cu", "Cu", "Cu", "Cu", "Cu", "Cu", "Cu", "Cu", "Cu", "Cu", "Cu", "Cu", "Cu", "Cu", "Cu", "Cu", "Cu", "Cu"], "cartesian_positions_angstrom": [[-0.892, 5.386, -15.923], [-7.256, 3.438, -15.688], [-4.286, 3.016, -15.766], [-9.739, 7.02, -15.555], [-6.378, 9.515, -15.527], [-6.796, 6.606, -15.503], [-3.733, 5.806, -15.459], [1.856, 4.574, -15.369], [-1.29, 2.41, -15.303], [-8.328, 5.099, -14.093], [-0.009, 0.316, -14.119], [0.556, 6.46, -14.157], [-5.761, 4.598, -13.748], [-1.879, 7.285, -13.746], [-5.086, 7.838, -13.63], [-8.019, 8.543, -13.622], [0.903, 2.59, -13.43], [-1.086, 4.576, -13.418], [-3.358, 3.236, -13.381], [-3.659, 5.794, -12.915], [1.629, 4.737, -12.681], [-7.303, 6.357, -12.328], [-1.258, 1.874, -12.372], [-9.855, 5.453, -12.012], [-9.122, 7.923, -11.393], [-5.268, 3.095, -11.468], [0.243, 6.556, -11.546], [-6.521, 8.498, -11.367], [-2.103, 5.779, -11.266], [-5.247, 5.427, -11.242], [-3.878, 8.063, -11.084], [-0.304, 4.04, -11.095], [-2.969, 3.601, -10.953], [3.092, 4.846, -10.471], [0.415, 1.981, -10.295], [-7.773, 5.194, -9.978], [-1.913, 1.735, -9.74], [-6.02, 6.904, -9.622], [-3.656, 5.583, -9.53], [-1.619, 7.124, -9.506], [-10.0, 5.803, -9.236], [0.219, 5.525, -9.306], [-9.69, 7.947, -7.858], [-7.688, 9.537, -7.917], [-7.717, 4.082, -7.808], [-3.783, 4.233, -7.606], [-5.798, 8.144, -7.651], [-1.919, 2.798, -7.65], [-5.705, 2.888, -7.572], [0.05, 4.032, -7.651], [-5.796, 6.786, -5.746], [-1.863, 6.825, -5.754], [-9.634, 6.776, -5.793], [-1.92, 1.354, -5.781], [-7.721, 5.415, -5.816], [-3.818, 5.53, -5.694], [-11.567, 5.385, -5.856], [0.035, 5.419, -5.761], [-7.693, 4.08, -3.846], [-3.846, 4.08, -3.846], [-7.693, 9.519, -3.846], [0.0, 4.08, -3.846], [-5.77, 8.159, -3.846], [-5.77, 2.72, -3.846], [-9.616, 8.159, -3.846], [-1.923, 2.72, -3.846], [-5.77, 6.8, -1.923], [-1.923, 6.8, -1.923], [-9.616, 6.8, -1.923], [-1.923, 1.36, -1.923], [-7.693, 5.44, -1.923], [-3.846, 5.44, -1.923], [-11.539, 5.44, -1.923], [0.0, 5.44, -1.923], [-7.693, 4.08, 0.0], [-3.846, 4.08, 0.0], [-7.693, 9.519, 0.0], [0.0, 4.08, 0.0], [-5.77, 8.159, 0.0], [-5.77, 2.72, 0.0], [-9.616, 8.159, 0.0], [-1.923, 2.72, 0.0], [-5.77, 6.8, 1.923], [-1.923, 6.8, 1.923], [-9.616, 6.8, 1.923], [-1.923, 1.36, 1.923], [-7.693, 5.44, 1.923], [-3.846, 5.44, 1.923], [-11.539, 5.44, 1.923], [0.0, 5.44, 1.923], [-7.693, 4.08, 3.846], [-3.846, 4.08, 3.846], [-7.693, 9.519, 3.846], [0.0, 4.08, 3.846], [-5.77, 8.159, 3.846], [-5.77, 2.72, 3.846], [-9.616, 8.159, 3.846], [-1.923, 2.72, 3.846], [-5.802, 6.773, 5.841], [-1.881, 6.83, 5.775], [-9.652, 6.795, 5.755], [-1.908, 1.37, 5.772], [-7.729, 5.422, 5.705], [-3.815, 5.472, 5.822], [-11.548, 5.415, 5.802], [0.01, 5.492, 5.702], [-3.555, 9.531, 7.574], [1.765, 2.844, 7.572], [-7.813, 9.512, 7.749], [-0.079, 4.242, 7.637], [-5.54, 2.712, 7.716], [-1.817, 2.722, 7.706], [-3.766, 4.251, 7.837], [-6.41, 7.675, 7.981], [-7.626, 5.876, 9.015], [-4.782, 8.652, 9.328], [-9.875, 6.861, 9.406], [-0.135, 5.578, 9.581], [-0.994, 1.666, 9.831], [-3.236, 2.725, 9.834], [-1.836, 7.202, 9.875], [-7.59, 10.42, 9.95], [-4.239, 5.317, 10.132], [-6.305, 7.125, 10.807], [-6.472, 4.574, 10.843], [-8.904, 8.329, 10.97], [-8.97, 5.097, 11.123], [-0.494, 3.691, 11.025], [-3.753, 7.856, 11.475], [1.569, 5.431, 11.549], [-2.205, 5.302, 11.809], [-4.838, 3.059, 12.017], [0.653, 1.654, 12.061], [-7.339, 9.595, 12.347], [-2.275, 2.501, 12.387], [-4.632, 5.787, 12.685], [-8.004, 6.949, 12.756], [-6.8, 4.727, 13.463], [-0.481, 3.763, 13.712], [-5.754, 7.874, 13.75], [2.2, 3.352, 13.891], [-0.034, 6.621, 13.882], [2.825, 6.1, 13.924], [-2.844, 7.147, 13.966], [-9.55, 5.409, 14.003], [-3.391, 4.08, 14.142], [-7.861, 6.899, 15.262], [-4.843, 5.946, 15.268], [-7.322, 9.504, 15.313], [0.763, 1.851, 15.326], [-5.421, 3.318, 15.39], [-4.219, 8.995, 15.407], [-2.078, 2.372, 15.476], [-1.634, 5.312, 15.48], [1.041, 5.066, 15.512], [-6.003, 7.806, 16.59], [-6.664, 5.104, 16.605], [-3.043, 7.12, 16.618], [-9.178, 8.63, 16.65], [-9.452, 5.42, 16.606], [-0.403, 3.554, 16.73], [3.033, 5.945, 16.644], [-3.507, 4.251, 16.723], [-0.242, 6.958, 16.607], [-7.315, 9.659, 18.115], [-7.819, 6.737, 18.116], [-4.354, 9.071, 18.129], [1.189, 4.943, 18.149], [0.819, 1.784, 18.131], [-1.753, 5.454, 18.145], [-2.232, 2.44, 18.133], [-4.814, 6.088, 18.128], [-5.323, 3.133, 18.13], [-6.112, 7.923, 19.922], [-6.539, 4.907, 19.9], [-3.078, 7.252, 19.913], [-9.052, 8.514, 19.869], [-9.461, 5.397, 19.918], [-0.466, 3.614, 19.838], [2.92, 6.105, 19.859], [-3.54, 4.32, 19.879], [-0.134, 6.724, 19.871], [-7.464, 9.782, 21.438], [-7.817, 6.652, 21.434], [-4.306, 9.009, 21.465], [1.222, 4.942, 21.268], [0.899, 1.722, 21.285], [-1.684, 5.286, 21.381], [-2.306, 2.55, 21.311], [-4.9, 6.257, 21.418], [-5.248, 3.13, 21.335], [-6.204, 8.056, 22.736], [-6.457, 4.895, 22.653], [-2.952, 7.111, 22.646], [-9.112, 8.397, 22.657], [-9.593, 5.449, 22.808], [-0.352, 3.463, 22.511], [2.986, 6.245, 22.63], [-3.602, 4.473, 22.653], [-0.178, 6.755, 22.57]]}, "structure_relaxed_in_r2scan": {"lattice_angstrom": [[3.846, 5.44, 0.0], [-11.539, 5.44, 0.0], [2.046, -0.451, 39.755]], "species": ["Ti", "Ti", "Ti", "Ti", "Ti", "Ti", "Ti", "Ti", "Ti", "Si", "Si", "Si", "Ti", "Ti", "Ti", "Ti", "Cu", "Ti", "Si", "Si", "Si", "Cu", "Ti", "Ti", "Si", "Si", "Ti", "Si", "Cu", "Cu", "Ti", "Si", "Cu", "Ti", "Cu", "Si", "Si", "Si", "Si", "Si", "Si", "Cu", "Si", "Si", "Si", "Si", "Si", "Si", "Si", "Si", "Si", "Si", "Si", "Si", "Si", "Si", "Si", "Si", "Si", "Si", "Si", "Si", "Si", "Si", "Si", "Si", "Si", "Si", "Si", "Si", "Si", "Si", "Si", "Si", "Si", "Si", "Si", "Si", "Si", "Si", "Si", "Si", "Si", "Si", "Si", "Si", "Si", "Si", "Si", "Si", "Si", "Si", "Si", "Si", "Si", "Si", "Si", "Si", "Si", "Si", "Si", "Si", "Si", "Si", "Si", "Si", "Si", "Si", "Si", "Si", "Si", "Si", "Si", "Si", "Si", "Si", "Si", "Si", "Si", "Ti", "Si", "Si", "Si", "Ti", "Si", "Si", "Ti", "Si", "Ti", "Ti", "Ti", "Ti", "Ti", "Ti", "Si", "Si", "Si", "Ti", "Ti", "Ti", "Ti", "Ti", "Ti", "Ti", "Ti", "Ti", "Cu", "Cu", "Cu", "Cu", "Cu", "Cu", "Cu", "Cu", "Cu", "Cu", "Cu", "Cu", "Cu", "Cu", "Cu", "Cu", "Cu", "Cu", "Ti", "Ti", "Ti", "Ti", "Ti", "Ti", "Ti", "Ti", "Ti", "Ti", "Ti", "Ti", "Ti", "Ti", "Ti", "Ti", "Ti", "Ti", "Cu", "Cu", "Cu", "Cu", "Cu", "Cu", "Cu", "Cu", "Cu", "Cu", "Cu", "Cu", "Cu", "Cu", "Cu", "Cu", "Cu", "Cu"], "cartesian_positions_angstrom": [[-0.933, 5.404, -15.947], [-7.252, 3.446, -15.694], [-4.245, 3.003, -15.75], [-9.74, 7.076, -15.532], [-6.388, 9.555, -15.521], [-6.777, 6.623, -15.497], [-3.774, 5.85, -15.487], [1.911, 4.602, -15.41], [-1.286, 2.429, -15.349], [-8.335, 5.135, -14.106], [0.017, 0.346, -14.118], [0.547, 6.471, -14.202], [-5.746, 4.596, -13.789], [-1.881, 7.296, -13.761], [-5.056, 7.872, -13.601], [-8.023, 8.612, -13.61], [0.881, 2.585, -13.387], [-1.096, 4.557, -13.478], [-3.366, 3.224, -13.353], [-3.645, 5.796, -12.937], [1.608, 4.758, -12.734], [-7.278, 6.404, -12.44], [-1.297, 1.889, -12.392], [-9.838, 5.416, -12.011], [-9.065, 7.88, -11.379], [-5.327, 3.121, -11.492], [0.211, 6.556, -11.594], [-6.559, 8.483, -11.339], [-2.089, 5.703, -11.254], [-5.235, 5.442, -11.277], [-3.888, 7.969, -10.987], [-0.271, 4.013, -11.145], [-3.055, 3.581, -10.906], [3.036, 4.832, -10.506], [0.413, 1.935, -10.42], [-7.864, 5.128, -9.978], [-1.927, 1.703, -9.754], [-6.116, 6.841, -9.624], [-3.682, 5.616, -9.525], [-1.599, 7.156, -9.556], [-10.099, 5.77, -9.232], [0.153, 5.528, -9.343], [-9.723, 7.958, -7.852], [-7.669, 9.528, -7.854], [-7.731, 4.045, -7.803], [-3.782, 4.23, -7.611], [-5.806, 8.089, -7.654], [-1.924, 2.778, -7.668], [-5.707, 2.871, -7.588], [0.025, 4.046, -7.668], [-5.796, 6.767, -5.733], [-1.858, 6.819, -5.753], [-9.617, 6.792, -5.786], [-1.927, 1.355, -5.782], [-7.726, 5.401, -5.817], [-3.817, 5.52, -5.698], [-11.551, 5.406, -5.829], [0.036, 5.403, -5.759], [-7.693, 4.08, -3.846], [-3.846, 4.08, -3.846], [-7.693, 9.519, -3.846], [0.0, 4.08, -3.846], [-5.77, 8.159, -3.846], [-5.77, 2.72, -3.846], [-9.616, 8.159, -3.846], [-1.923, 2.72, -3.846], [-5.77, 6.8, -1.923], [-1.923, 6.8, -1.923], [-9.616, 6.8, -1.923], [-1.923, 1.36, -1.923], [-7.693, 5.44, -1.923], [-3.846, 5.44, -1.923], [-11.539, 5.44, -1.923], [0.0, 5.44, -1.923], [-7.693, 4.08, 0.0], [-3.846, 4.08, 0.0], [-7.693, 9.519, 0.0], [0.0, 4.08, 0.0], [-5.77, 8.159, 0.0], [-5.77, 2.72, 0.0], [-9.616, 8.159, 0.0], [-1.923, 2.72, 0.0], [-5.77, 6.8, 1.923], [-1.923, 6.8, 1.923], [-9.616, 6.8, 1.923], [-1.923, 1.36, 1.923], [-7.693, 5.44, 1.923], [-3.846, 5.44, 1.923], [-11.539, 5.44, 1.923], [0.0, 5.44, 1.923], [-7.693, 4.08, 3.846], [-3.846, 4.08, 3.846], [-7.693, 9.519, 3.846], [0.0, 4.08, 3.846], [-5.77, 8.159, 3.846], [-5.77, 2.72, 3.846], [-9.616, 8.159, 3.846], [-1.923, 2.72, 3.846], [-5.803, 6.788, 5.842], [-1.884, 6.829, 5.772], [-9.658, 6.8, 5.758], [-1.917, 1.379, 5.769], [-7.733, 5.424, 5.707], [-3.824, 5.48, 5.799], [-11.555, 5.42, 5.8], [0.007, 5.489, 5.697], [-3.574, 9.506, 7.562], [1.758, 2.832, 7.583], [-7.818, 9.506, 7.743], [-0.082, 4.24, 7.635], [-5.549, 2.695, 7.722], [-1.847, 2.756, 7.678], [-3.812, 4.279, 7.822], [-6.419, 7.665, 7.984], [-7.691, 5.866, 8.976], [-4.818, 8.728, 9.354], [-9.972, 6.876, 9.442], [-0.102, 5.544, 9.594], [-0.955, 1.666, 9.892], [-3.19, 2.717, 9.815], [-1.776, 7.209, 9.895], [-7.61, 10.391, 9.951], [-4.236, 5.289, 10.118], [-6.311, 7.108, 10.755], [-6.47, 4.546, 10.778], [-8.847, 8.304, 10.942], [-8.95, 5.156, 11.104], [-0.408, 3.72, 11.1], [-3.732, 7.815, 11.436], [1.666, 5.382, 11.524], [-2.206, 5.288, 11.778], [-4.803, 3.094, 11.964], [0.686, 1.694, 12.148], [-7.296, 9.593, 12.349], [-2.245, 2.501, 12.36], [-4.648, 5.792, 12.666], [-7.932, 6.952, 12.764], [-6.813, 4.69, 13.406], [-0.466, 3.736, 13.737], [-5.686, 7.906, 13.7], [2.268, 3.321, 13.922], [-0.045, 6.597, 13.814], [2.813, 6.092, 13.92], [-2.858, 7.162, 13.928], [-9.551, 5.469, 13.989], [-3.394, 4.076, 14.097], [-7.737, 6.813, 15.255], [-4.853, 5.95, 15.253], [-7.285, 9.527, 15.312], [0.728, 1.887, 15.336], [-5.377, 3.254, 15.352], [-4.239, 9.079, 15.395], [-2.123, 2.378, 15.463], [-1.681, 5.337, 15.444], [1.066, 5.013, 15.497], [-5.984, 7.833, 16.6], [-6.575, 5.012, 16.639], [-3.096, 7.178, 16.614], [-9.1, 8.549, 16.651], [-9.452, 5.472, 16.624], [-0.462, 3.592, 16.708], [3.02, 5.954, 16.646], [-3.53, 4.252, 16.719], [-0.221, 6.883, 16.609], [-7.302, 9.664, 18.143], [-7.779, 6.713, 18.144], [-4.365, 9.095, 18.182], [1.203, 4.904, 18.151], [0.805, 1.804, 18.136], [-1.79, 5.472, 18.143], [-2.23, 2.422, 18.139], [-4.809, 6.093, 18.167], [-5.302, 3.1, 18.143], [-6.088, 7.902, 19.941], [-6.527, 4.895, 19.923], [-3.087, 7.276, 19.924], [-9.044, 8.494, 19.868], [-9.475, 5.451, 19.928], [-0.494, 3.636, 19.836], [2.942, 6.077, 19.872], [-3.523, 4.28, 19.876], [-0.128, 6.699, 19.864], [-7.383, 9.704, 21.457], [-7.797, 6.65, 21.468], [-4.347, 9.091, 21.475], [1.22, 4.91, 21.278], [0.831, 1.811, 21.359], [-1.752, 5.382, 21.402], [-2.262, 2.457, 21.321], [-4.841, 6.145, 21.417], [-5.237, 3.109, 21.358], [-6.116, 7.962, 22.774], [-6.454, 4.884, 22.711], [-3.035, 7.2, 22.687], [-9.084, 8.419, 22.678], [-9.583, 5.476, 22.825], [-0.447, 3.547, 22.531], [3.022, 6.124, 22.674], [-3.569, 4.377, 22.703], [-0.161, 6.753, 22.6]]}}, {"contact_face": "(101)", "contact_strains_percent": [1.3, 0.4], "area_angstrom2": 62.8, "formula": "Cu28Si81Ti32", "electron_barrier_eV": 0.31, "hole_barrier_eV": 0.8, "interface_energy_J_per_m2": 0.04, "rough_electron_barriers_at_the_semiconductors_upper_and_lower_faces_from_the_field_in_its_middle_eV": [0.43, 0.2], "depth_of_the_deepest_atom_whose_bonding_differs_from_the_bulks_angstrom": 4.0, "k_mesh": [4, 4, 1], "largest_force_eV_per_angstrom": 0.06, "relaxation_settled": true, "thickest_mixed_layer_angstrom": 2.4, "contact_atoms": 60, "contact_atoms_over_3.6_angstrom_from_the_semiconductors": 29, "structure_from_the_learned_potential": {"lattice_angstrom": [[3.846, 5.44, 0.0], [-7.693, 5.44, 0.0], [4.433, 0.683, 38.659]], "species": ["Ti", "Ti", "Ti", "Ti", "Ti", "Ti", "Cu", "Cu", "Cu", "Cu", "Cu", "Cu", "Ti", "Ti", "Si", "Ti", "Si", "Ti", "Ti", "Si", "Si", "Ti", "Si", "Si", "Ti", "Si", "Si", "Si", "Si", "Si", "Si", "Si", "Si", "Si", "Si", "Si", "Si", "Si", "Si", "Si", "Si", "Si", "Si", "Si", "Si", "Si", "Si", "Si", "Si", "Si", "Si", "Si", "Si", "Si", "Si", "Si", "Si", "Si", "Si", "Si", "Si", "Si", "Si", "Si", "Si", "Si", "Si", "Si", "Si", "Si", "Si", "Si", "Si", "Si", "Si", "Si", "Si", "Si", "Si", "Si", "Si", "Si", "Si", "Si", "Si", "Si", "Si", "Si", "Si", "Si", "Si", "Si", "Si", "Si", "Si", "Ti", "Si", "Si", "Ti", "Si", "Cu", "Cu", "Si", "Cu", "Si", "Ti", "Ti", "Ti", "Ti", "Ti", "Cu", "Cu", "Cu", "Cu", "Cu", "Cu", "Cu", "Ti", "Ti", "Ti", "Ti", "Ti", "Ti", "Cu", "Cu", "Cu", "Cu", "Cu", "Cu", "Ti", "Ti", "Ti", "Ti", "Ti", "Ti", "Cu", "Cu", "Cu", "Cu", "Cu", "Cu"], "cartesian_positions_angstrom": [[-0.768, 4.025, -14.986], [-5.898, 7.646, -14.867], [-3.292, 5.81, -14.989], [-3.322, 3.083, -14.544], [-0.728, 1.268, -14.309], [-5.919, 4.95, -14.304], [0.638, 5.995, -13.876], [-1.91, 7.776, -13.864], [-4.499, 9.688, -13.518], [-4.196, 7.088, -13.015], [0.642, 3.568, -12.931], [-1.589, 5.44, -12.804], [-4.016, 4.604, -12.257], [-1.665, 2.82, -12.203], [-0.286, 7.458, -12.211], [-6.801, 6.393, -11.804], [-5.209, 8.619, -11.57], [-2.609, 8.743, -11.581], [1.458, 5.61, -11.501], [-1.99, 4.687, -10.483], [-5.319, 4.922, -9.99], [0.544, 3.412, -9.956], [-1.166, 1.628, -9.93], [-4.111, 10.213, -9.902], [-3.812, 2.781, -9.802], [-4.896, 7.171, -9.721], [-2.321, 6.95, -9.677], [-0.031, 5.756, -9.408], [-1.855, 2.699, -7.828], [-3.968, 4.15, -7.778], [-5.724, 8.208, -7.68], [-1.959, 8.072, -7.633], [-3.815, 9.544, -7.65], [-0.014, 4.191, -7.58], [-1.927, 6.763, -5.728], [-5.783, 6.809, -5.787], [-1.893, 1.409, -5.819], [-3.864, 5.431, -5.801], [-0.0, 0.033, -5.762], [0.037, 5.5, -5.691], [-3.846, 4.08, -3.846], [-3.846, 9.519, -3.846], [0.0, 4.08, -3.846], [-1.923, 8.159, -3.846], [1.923, 2.72, -3.846], [-1.923, 2.72, -3.846], [-1.923, 6.8, -1.923], [-5.77, 6.8, -1.923], [-1.923, 1.36, -1.923], [-3.846, 5.44, -1.923], [0.0, 0.0, -1.923], [0.0, 5.44, -1.923], [-3.846, 4.08, 0.0], [-3.846, 9.519, 0.0], [0.0, 4.08, 0.0], [-1.923, 8.159, 0.0], [1.923, 2.72, 0.0], [-1.923, 2.72, 0.0], [-1.923, 6.8, 1.923], [-5.77, 6.8, 1.923], [-1.923, 1.36, 1.923], [-3.846, 5.44, 1.923], [0.0, 0.0, 1.923], [0.0, 5.44, 1.923], [-3.846, 4.08, 3.846], [-3.846, 9.519, 3.846], [0.0, 4.08, 3.846], [-1.923, 8.159, 3.846], [1.923, 2.72, 3.846], [-1.923, 2.72, 3.846], [-1.928, 6.795, 5.754], [-5.774, 6.786, 5.772], [-1.923, 1.369, 5.782], [-3.847, 5.431, 5.777], [-0.013, -0.008, 5.79], [0.002, 5.449, 5.75], [0.01, 4.091, 7.659], [-1.937, 8.165, 7.66], [-3.85, 4.069, 7.708], [-3.87, 9.497, 7.72], [-5.793, 8.133, 7.706], [-1.907, 2.728, 7.72], [0.001, 5.495, 9.533], [-1.947, 6.794, 9.55], [-3.869, 5.442, 9.628], [-5.799, 6.763, 9.634], [-1.894, 1.358, 9.655], [-3.858, 10.824, 9.685], [0.033, 4.188, 11.433], [-1.96, 8.125, 11.489], [-1.919, 2.789, 11.542], [-3.883, 4.073, 11.552], [1.835, 2.667, 11.559], [-3.91, 9.59, 11.719], [-1.573, 6.455, 13.136], [-3.885, 7.735, 13.437], [-3.483, 5.041, 13.687], [-6.422, 7.142, 13.7], [-0.562, 4.167, 13.819], [-2.11, 2.136, 13.791], [-3.713, 10.513, 13.901], [-1.207, 8.744, 14.076], [1.768, 5.431, 14.838], [-0.107, 6.782, 14.934], [-2.98, 8.985, 15.532], [-2.55, 6.458, 15.583], [-5.493, 8.523, 15.607], [-5.272, 5.677, 15.71], [-0.314, 1.902, 15.791], [-2.774, 3.677, 15.896], [-0.176, 4.591, 16.182], [-4.149, 10.497, 16.801], [-1.146, 8.364, 16.796], [1.233, 6.569, 16.99], [-3.791, 7.814, 17.519], [-1.218, 6.034, 17.752], [1.443, 4.126, 17.88], [-6.224, 7.028, 18.163], [-1.075, 3.425, 18.297], [-3.66, 5.246, 18.124], [-2.379, 9.774, 18.664], [2.774, 6.164, 18.948], [0.22, 7.969, 18.884], [-4.682, 8.964, 19.595], [0.294, 5.432, 19.617], [-2.284, 7.329, 19.514], [-4.555, 6.562, 20.204], [0.572, 2.95, 20.305], [-2.107, 4.889, 20.219], [-6.96, 5.848, 20.965], [-1.926, 2.327, 21.026], [-4.476, 4.096, 20.969], [-3.158, 8.566, 21.585], [1.949, 4.942, 21.522], [-0.666, 6.816, 21.572], [-5.524, 7.77, 22.228], [-0.598, 4.312, 22.217], [-3.064, 6.064, 22.281], [-5.352, 5.358, 23.058], [-0.254, 1.828, 22.86], [-2.961, 3.684, 23.091]]}, "structure_relaxed_in_r2scan": {"lattice_angstrom": [[3.846, 5.44, 0.0], [-7.693, 5.44, 0.0], [4.478, 0.732, 38.644]], "species": ["Ti", "Ti", "Ti", "Ti", "Ti", "Ti", "Cu", "Cu", "Cu", "Cu", "Cu", "Cu", "Ti", "Ti", "Si", "Ti", "Si", "Ti", "Ti", "Si", "Si", "Ti", "Si", "Si", "Ti", "Si", "Si", "Si", "Si", "Si", "Si", "Si", "Si", "Si", "Si", "Si", "Si", "Si", "Si", "Si", "Si", "Si", "Si", "Si", "Si", "Si", "Si", "Si", "Si", "Si", "Si", "Si", "Si", "Si", "Si", "Si", "Si", "Si", "Si", "Si", "Si", "Si", "Si", "Si", "Si", "Si", "Si", "Si", "Si", "Si", "Si", "Si", "Si", "Si", "Si", "Si", "Si", "Si", "Si", "Si", "Si", "Si", "Si", "Si", "Si", "Si", "Si", "Si", "Si", "Si", "Si", "Si", "Si", "Si", "Si", "Ti", "Si", "Si", "Ti", "Si", "Cu", "Cu", "Si", "Cu", "Si", "Ti", "Ti", "Ti", "Ti", "Ti", "Cu", "Cu", "Cu", "Cu", "Cu", "Cu", "Cu", "Ti", "Ti", "Ti", "Ti", "Ti", "Ti", "Cu", "Cu", "Cu", "Cu", "Cu", "Cu", "Ti", "Ti", "Ti", "Ti", "Ti", "Ti", "Cu", "Cu", "Cu", "Cu", "Cu", "Cu"], "cartesian_positions_angstrom": [[-0.766, 4.007, -14.989], [-5.906, 7.644, -14.924], [-3.314, 5.796, -14.981], [-3.329, 3.082, -14.516], [-0.726, 1.289, -14.323], [-5.926, 4.957, -14.312], [0.664, 5.988, -13.86], [-1.952, 7.793, -13.854], [-4.532, 9.702, -13.513], [-4.26, 7.112, -13.001], [0.661, 3.536, -12.935], [-1.592, 5.454, -12.818], [-4.021, 4.601, -12.265], [-1.684, 2.835, -12.197], [-0.32, 7.453, -12.201], [-6.812, 6.392, -11.844], [-5.214, 8.668, -11.5], [-2.659, 8.747, -11.592], [1.351, 5.572, -11.461], [-2.062, 4.69, -10.459], [-5.316, 4.921, -10.032], [0.439, 3.38, -9.976], [-1.26, 1.6, -9.933], [-4.088, 10.254, -9.925], [-3.895, 2.772, -9.788], [-4.919, 7.144, -9.709], [-2.38, 6.963, -9.667], [-0.094, 5.741, -9.354], [-1.867, 2.675, -7.796], [-3.863, 4.138, -7.754], [-5.739, 8.206, -7.679], [-1.942, 8.108, -7.644], [-3.82, 9.553, -7.675], [-0.02, 4.171, -7.545], [-1.925, 6.786, -5.74], [-5.771, 6.806, -5.787], [-1.879, 1.394, -5.802], [-3.845, 5.434, -5.785], [0.01, 0.02, -5.765], [0.032, 5.509, -5.68], [-3.846, 4.08, -3.846], [-3.846, 9.519, -3.846], [0.0, 4.08, -3.846], [-1.923, 8.159, -3.846], [1.923, 2.72, -3.846], [-1.923, 2.72, -3.846], [-1.923, 6.8, -1.923], [-5.77, 6.8, -1.923], [-1.923, 1.36, -1.923], [-3.846, 5.44, -1.923], [0.0, 0.0, -1.923], [0.0, 5.44, -1.923], [-3.846, 4.08, 0.0], [-3.846, 9.519, 0.0], [0.0, 4.08, 0.0], [-1.923, 8.159, 0.0], [1.923, 2.72, 0.0], [-1.923, 2.72, 0.0], [-1.923, 6.8, 1.923], [-5.77, 6.8, 1.923], [-1.923, 1.36, 1.923], [-3.846, 5.44, 1.923], [0.0, 0.0, 1.923], [0.0, 5.44, 1.923], [-3.846, 4.08, 3.846], [-3.846, 9.519, 3.846], [0.0, 4.08, 3.846], [-1.923, 8.159, 3.846], [1.923, 2.72, 3.846], [-1.923, 2.72, 3.846], [-1.926, 6.796, 5.754], [-5.774, 6.787, 5.773], [-1.922, 1.366, 5.781], [-3.845, 5.429, 5.779], [-0.012, -0.011, 5.79], [0.001, 5.444, 5.755], [0.009, 4.086, 7.664], [-1.933, 8.167, 7.657], [-3.84, 4.068, 7.708], [-3.869, 9.497, 7.719], [-5.792, 8.131, 7.706], [-1.905, 2.717, 7.722], [0.001, 5.492, 9.536], [-1.938, 6.809, 9.552], [-3.863, 5.454, 9.615], [-5.797, 6.763, 9.632], [-1.892, 1.356, 9.662], [-3.859, 10.819, 9.681], [0.018, 4.216, 11.452], [-1.97, 8.134, 11.485], [-1.946, 2.803, 11.538], [-3.895, 4.1, 11.537], [1.801, 2.687, 11.543], [-3.923, 9.586, 11.717], [-1.591, 6.456, 13.111], [-3.923, 7.705, 13.428], [-3.441, 4.983, 13.697], [-6.487, 7.144, 13.682], [-0.635, 4.2, 13.825], [-2.161, 2.15, 13.802], [-3.774, 10.517, 13.896], [-1.191, 8.689, 14.143], [1.742, 5.423, 14.822], [-0.128, 6.745, 14.96], [-3.009, 8.988, 15.497], [-2.587, 6.477, 15.581], [-5.498, 8.494, 15.579], [-5.279, 5.638, 15.709], [-0.321, 1.882, 15.787], [-2.805, 3.683, 15.903], [-0.173, 4.56, 16.162], [-4.129, 10.483, 16.809], [-1.189, 8.386, 16.815], [1.25, 6.562, 16.988], [-3.788, 7.824, 17.517], [-1.192, 6.045, 17.701], [1.459, 4.139, 17.836], [-6.215, 7.026, 18.144], [-1.055, 3.44, 18.258], [-3.646, 5.254, 18.128], [-2.365, 9.789, 18.69], [2.792, 6.194, 18.945], [0.252, 7.99, 18.878], [-4.698, 9.008, 19.567], [0.327, 5.455, 19.558], [-2.245, 7.312, 19.484], [-4.553, 6.606, 20.185], [0.577, 2.967, 20.272], [-2.063, 4.872, 20.214], [-6.951, 5.869, 20.972], [-1.896, 2.341, 21.033], [-4.462, 4.118, 20.955], [-3.15, 8.587, 21.548], [1.963, 4.982, 21.518], [-0.623, 6.825, 21.545], [-5.53, 7.822, 22.227], [-0.55, 4.322, 22.238], [-3.034, 6.089, 22.254], [-5.328, 5.416, 23.041], [-0.234, 1.849, 22.892], [-2.92, 3.719, 23.072]]}}, {"contact_face": "(001)", "contact_strains_percent": [1.3, -4.5], "area_angstrom2": 83.7, "formula": "Cu36Si104Ti56", "electron_barrier_eV": 0.35, "hole_barrier_eV": 0.77, "interface_energy_J_per_m2": -0.04, "rough_electron_barriers_at_the_semiconductors_upper_and_lower_faces_from_the_field_in_its_middle_eV": [0.28, 0.42], "depth_of_the_deepest_atom_whose_bonding_differs_from_the_bulks_angstrom": 3.8, "k_mesh": [4, 4, 1], "largest_force_eV_per_angstrom": 0.039, "relaxation_settled": true, "thickest_mixed_layer_angstrom": 3.3, "contact_atoms": 92, "contact_atoms_over_3.6_angstrom_from_the_semiconductors": 56, "structure_from_the_learned_potential": {"lattice_angstrom": [[7.693, 5.44, 0.0], [-7.693, 5.44, 0.0], [0.902, 4.098, 39.574]], "species": ["Cu", "Cu", "Cu", "Cu", "Cu", "Cu", "Cu", "Cu", "Cu", "Ti", "Ti", "Ti", "Ti", "Ti", "Ti", "Ti", "Ti", "Ti", "Si", "Ti", "Ti", "Ti", "Ti", "Ti", "Ti", "Si", "Ti", "Ti", "Si", "Si", "Si", "Si", "Si", "Si", "Si", "Si", "Si", "Ti", "Ti", "Si", "Si", "Si", "Si", "Si", "Si", "Si", "Si", "Si", "Si", "Si", "Si", "Si", "Si", "Si", "Si", "Si", "Si", "Si", "Si", "Si", "Si", "Si", "Si", "Si", "Si", "Si", "Si", "Si", "Si", "Si", "Si", "Si", "Si", "Si", "Si", "Si", "Si", "Si", "Si", "Si", "Si", "Si", "Si", "Si", "Si", "Si", "Si", "Si", "Si", "Si", "Si", "Si", "Si", "Si", "Si", "Si", "Si", "Si", "Si", "Si", "Si", "Si", "Si", "Si", "Si", "Si", "Si", "Si", "Si", "Si", "Si", "Si", "Si", "Si", "Si", "Si", "Si", "Si", "Si", "Si", "Si", "Si", "Si", "Ti", "Si", "Si", "Si", "Si", "Si", "Si", "Si", "Si", "Si", "Ti", "Ti", "Ti", "Ti", "Ti", "Ti", "Ti", "Ti", "Ti", "Ti", "Ti", "Ti", "Ti", "Ti", "Ti", "Ti", "Ti", "Ti", "Cu", "Cu", "Cu", "Cu", "Cu", "Cu", "Cu", "Cu", "Cu", "Cu", "Cu", "Cu", "Cu", "Cu", "Cu", "Cu", "Cu", "Cu", "Ti", "Ti", "Ti", "Ti", "Ti", "Ti", "Ti", "Ti", "Ti", "Ti", "Ti", "Ti", "Ti", "Ti", "Ti", "Ti", "Ti", "Ti", "Cu", "Cu", "Cu", "Cu", "Cu", "Cu", "Cu", "Cu", "Cu"], "cartesian_positions_angstrom": [[-0.034, 2.248, -15.778], [-2.651, 4.047, -15.754], [-5.09, 5.735, -15.766], [5.957, 5.293, -15.623], [-0.752, 6.586, -15.618], [-3.376, 8.384, -15.646], [1.69, 4.666, -15.6], [0.984, 8.836, -15.51], [3.333, 7.175, -15.471], [-2.953, 6.152, -14.423], [2.115, 2.421, -14.381], [-0.496, 4.378, -14.279], [-2.141, 2.013, -14.285], [-7.22, 5.555, -14.262], [-1.284, 8.674, -14.075], [3.815, 4.956, -14.068], [1.274, 6.76, -13.968], [-4.578, 3.93, -13.843], [0.054, 2.272, -12.889], [-3.63, 7.983, -12.569], [1.511, 4.278, -12.281], [3.575, 7.062, -12.338], [0.815, 8.97, -12.219], [-1.056, 6.542, -12.219], [6.236, 5.843, -12.208], [-3.372, 5.58, -12.057], [-1.915, 3.541, -11.945], [-5.904, 6.15, -11.745], [-1.584, 8.907, -11.434], [3.961, 4.729, -11.409], [1.324, 6.658, -11.269], [-4.564, 3.774, -11.171], [2.659, 2.782, -10.423], [-0.291, 4.976, -10.395], [-0.08, 10.45, -10.189], [5.29, 7.195, -10.049], [-2.74, 7.172, -10.061], [0.067, 2.492, -9.935], [-0.218, 7.818, -9.569], [-4.034, 5.289, -9.486], [3.779, 5.598, -9.281], [1.596, 6.22, -8.869], [-6.051, 6.245, -8.967], [0.171, 4.345, -7.949], [1.963, 2.784, -7.709], [-1.765, 2.708, -7.854], [-1.889, 8.1, -7.731], [0.109, 9.7, -7.812], [-3.734, 3.969, -7.633], [3.969, 4.058, -7.571], [1.919, 8.188, -7.621], [1.894, 6.79, -5.734], [-1.919, 6.784, -5.775], [-1.9, 1.41, -5.839], [1.917, 1.382, -5.774], [-3.845, 5.432, -5.774], [-0.015, 0.028, -5.783], [-0.017, 5.413, -5.803], [3.864, 5.481, -5.725], [-3.846, 4.08, -3.846], [0.0, 9.519, -3.846], [0.0, 4.08, -3.846], [3.846, 4.08, -3.846], [-1.923, 8.159, -3.846], [1.923, 2.72, -3.846], [1.923, 8.159, -3.846], [-1.923, 2.72, -3.846], [-1.923, 6.8, -1.923], [1.923, 1.36, -1.923], [1.923, 6.8, -1.923], [-1.923, 1.36, -1.923], [-7.693, 5.44, -1.923], [3.846, 5.44, -1.923], [-3.846, 5.44, -1.923], [0.0, 5.44, -1.923], [0.0, 9.519, 0.0], [3.846, 4.08, 0.0], [-3.846, 4.08, 0.0], [0.0, 4.08, 0.0], [1.923, 2.72, 0.0], [-1.923, 2.72, 0.0], [-1.923, 8.159, 0.0], [1.923, 8.159, 0.0], [1.923, 1.36, 1.923], [-1.923, 1.36, 1.923], [-1.923, 6.8, 1.923], [1.923, 6.8, 1.923], [3.846, 5.44, 1.923], [0.0, 5.44, 1.923], [-7.693, 5.44, 1.923], [-3.846, 5.44, 1.923], [3.846, 4.08, 3.846], [0.0, 4.08, 3.846], [0.0, 9.519, 3.846], [-3.846, 4.08, 3.846], [-1.923, 2.72, 3.846], [1.923, 8.159, 3.846], [1.923, 2.72, 3.846], [-1.923, 8.159, 3.846], [-1.926, 1.351, 5.772], [1.93, 6.823, 5.827], [1.904, 1.342, 5.742], [-1.92, 6.789, 5.753], [0.0, 5.453, 5.766], [-3.858, 5.436, 5.779], [3.837, 5.468, 5.73], [0.006, -0.022, 5.792], [3.825, 4.045, 7.562], [1.884, 2.762, 7.589], [-1.898, 8.209, 7.609], [0.039, 9.502, 7.735], [-0.03, 4.098, 7.683], [-1.946, 2.715, 7.711], [-3.872, 4.06, 7.731], [1.917, 8.084, 7.883], [1.888, 1.422, 9.465], [5.725, 6.613, 9.514], [-3.824, 5.614, 9.519], [3.776, 5.265, 9.527], [-1.882, 6.928, 9.53], [-7.651, 5.462, 9.613], [-0.131, 5.35, 9.675], [1.908, 6.652, 9.915], [-3.757, 2.802, 10.271], [3.63, 4.116, 11.585], [1.898, 2.276, 11.631], [-1.992, 8.01, 11.641], [-0.485, 4.165, 11.771], [-3.604, 5.5, 11.878], [-0.116, 10.72, 11.987], [5.509, 6.888, 11.992], [2.565, 8.99, 12.251], [0.772, 6.204, 12.264], [3.152, 6.563, 12.992], [0.233, 8.483, 13.288], [-2.722, 3.602, 13.289], [5.47, 4.663, 13.377], [-1.421, 6.069, 13.436], [-0.171, 2.008, 13.427], [-5.632, 5.662, 13.475], [1.615, 4.141, 13.444], [-3.811, 7.723, 13.504], [2.612, 8.722, 14.946], [0.954, 6.375, 15.032], [5.181, 6.94, 15.018], [-0.018, 10.593, 15.132], [-0.763, 3.957, 15.274], [-3.389, 5.674, 15.296], [3.509, 4.567, 15.312], [-1.682, 8.147, 15.33], [1.773, 2.145, 15.417], [0.56, 8.477, 16.583], [-5.552, 5.345, 16.62], [-2.972, 3.515, 16.598], [-0.466, 1.784, 16.65], [3.034, 6.72, 16.631], [-1.166, 6.058, 16.666], [1.349, 4.349, 16.69], [5.624, 4.898, 16.664], [-3.77, 7.834, 16.753], [2.631, 8.763, 17.948], [-3.357, 5.671, 17.926], [-1.592, 8.208, 17.961], [5.138, 6.936, 17.957], [-0.827, 3.915, 17.93], [0.926, 6.419, 17.946], [0.05, 10.566, 17.931], [1.718, 2.12, 17.972], [3.491, 4.571, 17.971], [3.04, 6.655, 19.45], [-2.943, 3.612, 19.416], [-1.228, 6.045, 19.399], [5.622, 4.856, 19.441], [-0.391, 1.814, 19.417], [1.319, 4.242, 19.414], [0.499, 8.483, 19.432], [-5.5, 5.436, 19.398], [-3.787, 7.849, 19.402], [2.616, 8.765, 21.192], [-3.376, 5.729, 21.131], [-1.66, 8.165, 21.135], [5.196, 6.994, 21.197], [-0.82, 3.933, 21.168], [0.887, 6.347, 21.163], [0.08, 10.608, 21.17], [1.765, 2.105, 21.154], [3.475, 4.52, 21.143], [3.072, 6.627, 22.605], [-2.978, 3.733, 22.714], [-1.321, 6.021, 22.614], [5.662, 4.892, 22.579], [-0.298, 1.868, 22.694], [1.315, 4.164, 22.637], [0.448, 8.524, 22.637], [-5.45, 5.437, 22.665], [-3.818, 7.765, 22.59]]}, "structure_relaxed_in_r2scan": {"lattice_angstrom": [[7.693, 5.44, 0.0], [-7.693, 5.44, 0.0], [0.99, 4.048, 39.679]], "species": ["Cu", "Cu", "Cu", "Cu", "Cu", "Cu", "Cu", "Cu", "Cu", "Ti", "Ti", "Ti", "Ti", "Ti", "Ti", "Ti", "Ti", "Ti", "Si", "Ti", "Ti", "Ti", "Ti", "Ti", "Ti", "Si", "Ti", "Ti", "Si", "Si", "Si", "Si", "Si", "Si", "Si", "Si", "Si", "Ti", "Ti", "Si", "Si", "Si", "Si", "Si", "Si", "Si", "Si", "Si", "Si", "Si", "Si", "Si", "Si", "Si", "Si", "Si", "Si", "Si", "Si", "Si", "Si", "Si", "Si", "Si", "Si", "Si", "Si", "Si", "Si", "Si", "Si", "Si", "Si", "Si", "Si", "Si", "Si", "Si", "Si", "Si", "Si", "Si", "Si", "Si", "Si", "Si", "Si", "Si", "Si", "Si", "Si", "Si", "Si", "Si", "Si", "Si", "Si", "Si", "Si", "Si", "Si", "Si", "Si", "Si", "Si", "Si", "Si", "Si", "Si", "Si", "Si", "Si", "Si", "Si", "Si", "Si", "Si", "Si", "Si", "Si", "Si", "Si", "Si", "Ti", "Si", "Si", "Si", "Si", "Si", "Si", "Si", "Si", "Si", "Ti", "Ti", "Ti", "Ti", "Ti", "Ti", "Ti", "Ti", "Ti", "Ti", "Ti", "Ti", "Ti", "Ti", "Ti", "Ti", "Ti", "Ti", "Cu", "Cu", "Cu", "Cu", "Cu", "Cu", "Cu", "Cu", "Cu", "Cu", "Cu", "Cu", "Cu", "Cu", "Cu", "Cu", "Cu", "Cu", "Ti", "Ti", "Ti", "Ti", "Ti", "Ti", "Ti", "Ti", "Ti", "Ti", "Ti", "Ti", "Ti", "Ti", "Ti", "Ti", "Ti", "Ti", "Cu", "Cu", "Cu", "Cu", "Cu", "Cu", "Cu", "Cu", "Cu"], "cartesian_positions_angstrom": [[-0.108, 2.304, -15.784], [-2.696, 4.093, -15.821], [-5.174, 5.81, -15.82], [5.884, 5.321, -15.626], [-0.849, 6.602, -15.68], [-3.463, 8.386, -15.68], [1.603, 4.713, -15.631], [0.871, 8.876, -15.569], [3.261, 7.186, -15.539], [-3.037, 6.172, -14.436], [2.038, 2.46, -14.382], [-0.597, 4.425, -14.267], [-2.234, 2.09, -14.309], [-7.278, 5.593, -14.298], [-1.354, 8.661, -14.118], [3.723, 5.0, -14.147], [1.179, 6.806, -14.037], [-4.653, 3.975, -13.917], [-0.04, 2.29, -12.908], [-3.675, 8.035, -12.622], [1.422, 4.305, -12.312], [3.494, 7.1, -12.417], [0.726, 9.018, -12.275], [-1.128, 6.557, -12.216], [6.107, 5.773, -12.413], [-3.434, 5.606, -12.087], [-2.003, 3.526, -11.873], [-5.962, 6.202, -11.772], [-1.652, 8.918, -11.434], [3.849, 4.778, -11.466], [1.256, 6.689, -11.298], [-4.65, 3.814, -11.22], [2.683, 2.841, -10.439], [-0.317, 5.021, -10.4], [-0.248, 10.513, -10.278], [5.41, 7.051, -10.04], [-2.776, 7.216, -10.067], [0.123, 2.565, -9.917], [-0.248, 7.905, -9.563], [-4.089, 5.324, -9.515], [3.79, 5.526, -9.275], [1.631, 6.317, -8.948], [-6.178, 6.155, -8.925], [0.111, 4.358, -7.977], [1.928, 2.767, -7.764], [-1.764, 2.686, -7.851], [-1.888, 8.111, -7.71], [0.17, 9.801, -7.844], [-3.727, 3.982, -7.663], [3.931, 4.024, -7.532], [1.922, 8.222, -7.601], [1.898, 6.797, -5.738], [-1.911, 6.77, -5.77], [-1.898, 1.405, -5.829], [1.906, 1.391, -5.79], [-3.851, 5.429, -5.786], [-0.013, 0.021, -5.761], [-0.001, 5.407, -5.813], [3.863, 5.482, -5.714], [-3.846, 4.08, -3.846], [0.0, 9.519, -3.846], [0.0, 4.08, -3.846], [3.846, 4.08, -3.846], [-1.923, 8.159, -3.846], [1.923, 2.72, -3.846], [1.923, 8.159, -3.846], [-1.923, 2.72, -3.846], [-1.923, 6.8, -1.923], [1.923, 1.36, -1.923], [1.923, 6.8, -1.923], [-1.923, 1.36, -1.923], [-7.693, 5.44, -1.923], [3.846, 5.44, -1.923], [-3.846, 5.44, -1.923], [0.0, 5.44, -1.923], [0.0, 9.519, 0.0], [3.846, 4.08, 0.0], [-3.846, 4.08, 0.0], [0.0, 4.08, 0.0], [1.923, 2.72, 0.0], [-1.923, 2.72, 0.0], [-1.923, 8.159, 0.0], [1.923, 8.159, 0.0], [1.923, 1.36, 1.923], [-1.923, 1.36, 1.923], [-1.923, 6.8, 1.923], [1.923, 6.8, 1.923], [3.846, 5.44, 1.923], [0.0, 5.44, 1.923], [-7.693, 5.44, 1.923], [-3.846, 5.44, 1.923], [3.846, 4.08, 3.846], [0.0, 4.08, 3.846], [0.0, 9.519, 3.846], [-3.846, 4.08, 3.846], [-1.923, 2.72, 3.846], [1.923, 8.159, 3.846], [1.923, 2.72, 3.846], [-1.923, 8.159, 3.846], [-1.923, 1.356, 5.777], [1.931, 6.817, 5.811], [1.905, 1.354, 5.75], [-1.924, 6.794, 5.755], [-0.005, 5.453, 5.766], [-3.86, 5.439, 5.782], [3.843, 5.463, 5.734], [0.012, -0.018, 5.789], [3.832, 4.052, 7.578], [1.882, 2.782, 7.599], [-1.897, 8.198, 7.626], [0.05, 9.478, 7.71], [-0.036, 4.124, 7.699], [-1.938, 2.721, 7.716], [-3.876, 4.066, 7.725], [1.926, 8.055, 7.851], [1.89, 1.437, 9.47], [5.735, 6.6, 9.498], [-3.826, 5.62, 9.536], [3.735, 5.27, 9.537], [-1.878, 6.946, 9.57], [-7.64, 5.435, 9.582], [-0.148, 5.326, 9.73], [1.873, 6.685, 9.938], [-3.794, 2.737, 10.206], [3.703, 4.136, 11.608], [1.93, 2.194, 11.678], [-1.936, 8.082, 11.674], [-0.498, 4.203, 11.848], [-3.637, 5.494, 11.894], [-0.032, 10.656, 11.928], [5.496, 6.893, 11.952], [2.528, 8.978, 12.191], [0.827, 6.234, 12.352], [3.213, 6.522, 13.142], [0.265, 8.498, 13.38], [-2.746, 3.606, 13.305], [5.555, 4.713, 13.407], [-1.422, 6.121, 13.426], [-0.153, 1.948, 13.398], [-5.612, 5.636, 13.537], [1.608, 4.116, 13.445], [-3.811, 7.719, 13.504], [2.628, 8.715, 15.029], [0.956, 6.354, 15.101], [5.217, 6.949, 15.07], [0.001, 10.61, 15.205], [-0.747, 3.953, 15.201], [-3.38, 5.681, 15.254], [3.534, 4.532, 15.298], [-1.691, 8.16, 15.322], [1.79, 2.15, 15.39], [0.535, 8.475, 16.619], [-5.519, 5.373, 16.654], [-2.928, 3.558, 16.62], [-0.417, 1.83, 16.684], [3.068, 6.681, 16.645], [-1.189, 6.042, 16.67], [1.351, 4.302, 16.706], [5.623, 4.878, 16.71], [-3.767, 7.816, 16.754], [2.644, 8.755, 17.941], [-3.347, 5.692, 17.969], [-1.606, 8.18, 17.999], [5.169, 6.951, 17.969], [-0.809, 3.93, 17.965], [0.928, 6.388, 17.954], [0.065, 10.577, 17.973], [1.752, 2.111, 18.011], [3.485, 4.538, 18.002], [3.054, 6.656, 19.475], [-2.934, 3.618, 19.458], [-1.214, 6.037, 19.453], [5.629, 4.858, 19.474], [-0.376, 1.819, 19.465], [1.331, 4.239, 19.466], [0.51, 8.47, 19.461], [-5.488, 5.428, 19.452], [-3.782, 7.84, 19.451], [2.631, 8.765, 21.216], [-3.362, 5.729, 21.189], [-1.649, 8.159, 21.168], [5.202, 6.983, 21.221], [-0.804, 3.922, 21.212], [0.903, 6.346, 21.206], [0.086, 10.597, 21.2], [1.776, 2.106, 21.2], [3.487, 4.52, 21.179], [3.072, 6.639, 22.662], [-2.957, 3.684, 22.755], [-1.278, 6.006, 22.668], [5.657, 4.878, 22.621], [-0.315, 1.854, 22.741], [1.317, 4.19, 22.686], [0.476, 8.498, 22.684], [-5.457, 5.428, 22.716], [-3.805, 7.774, 22.68]]}}], "notes_on_the_results": {"notes": ["in all of its cells the two crystals have mixed, so the interface isn't abrupt: the barrier there is that of the mixed layer found, and not of the contact's own crystal and face, and the interface energy includes the heat of that reaction, as far as this thin cell and short search let it go", "the search could add or remove atoms at the chemical potentials given, as if from a reservoir, and the interface energy includes what that gained; had the two crystals been their only source, with pure elements left over, the same cells would give 0.03 J/m², or less if those elements reacted in turn"]}, "run_times": ["structure search with the learned potential PET-MAD, 6 runs (137 to 249 atoms): 484 to 1,596 s each on 16 vCPUs (AMD EPYC, Intel Xeon).", "r²SCAN relaxation in our DFT code, 4 runs (141 to 246 atoms): 129 to 1,252 s each on 16 vCPUs (AMD EPYC, Intel Xeon).", "r²SCAN single point in our DFT code (246 atoms): 988 s on 60 vCPUs (Intel Xeon).", "r²SCAN single point in our DFT code, 2 runs (141 to 200 atoms): 129 to 166 s each on 16 vCPUs (AMD EPYC).", "r²SCAN single point in our DFT code (196 atoms): 175 s on 60 vCPUs (Intel Xeon)."]}